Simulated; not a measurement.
{"formula": "BiV3O9", "space_group": "C222_1", "property": "second-order optical susceptibility", "method": {"name": "r²SCAN perturbation theory to third order, for the electrons at low frequency with the ions held", "program": "The DFT code, with our own scripts for the figures over directions", "known_error": "In our tests on 17 crystals with gaps over 1.5 eV in r²SCAN, a main entry was typically 15% from the one measured with infrared light and at worst 3 times it, in NaNO₂, and small entries were far rougher."}, "notes": ["The response has local fields but no excitons, and keeps r²SCAN's own gap, which is about 2.9 eV on its k-mesh, though a mesh can miss the band edges.", "d is half of χ⁽²⁾, in Voigt's notation with x, y and z along a, b and c. Symmetry, and Kleinman's at low frequency, gives the entries that aren't listed, and all change sign in the inverted crystal.", "A powder's d is Kurtz and Perry's root mean square over orientations, which ignores phase matching. The largest d is a size, without its sign.", "Miller's ratio is the powder's d over the cube of the mean linear susceptibility.", "The tests that give the known error had no compound of Bi.", "The values leave out spin–orbit coupling.", "The remaining notes are on the crystal's structure and ground state.", "With spin–orbit coupling a gap in r²SCAN is usually too narrow, so it needn't be nearer the real one than the gap without."], "caution": "Some of these results are doubtful; see the notes after them.", "values": {"powder_d_pm_per_V": 0.89, "largest_d_with_pump_and_harmonic_polarised_alike_pm_per_V": 1.22, "light_polarised_for_that_d": "at θ = 55° from z and φ = 45° from x", "d_pm_per_V": {"d14": -1.05}, "refractive_indices_for_light_polarised": {"along a": 2.141, "along b": 2.109, "along c": 2.048}, "miller_ratio_pm_per_V": 0.022}, "structure": {"cell": {"a": 8.997, "b": 11.779, "c": 7.521}, "sites": [["Bi", "4a", 0.1235, 0, 0], ["V", "4a", 0.7429, 0, 0], ["V", "8c", 0.0279, 0.3239, 0.468], ["O", "4b", 0, 0.3719, 0.25], ["O", "8c", 0.0147, 0.186, 0.4767], ["O", "8c", 0.1265, 0.3884, 0.9262], ["O", "8c", 0.1513, 0.0259, 0.6783], ["O", "8c", 0.1939, 0.3729, 0.5366]], "relaxed_in": "r²SCAN", "starting_structure": "a calculated one from the Alexandria database"}, "ground_state": {"method": "r²SCAN", "program": "dft", "energy_above_hull_meV_per_atom": 45, "magnetic_order": "none"}, "notes_on_the_results": {"notes": ["A vibration at Γ is imaginary, at 44i cm⁻¹, so in r²SCAN the crystal would distort, unless zero-point motion or heat holds it. The values are for the structure as it stands.", "The remaining notes are on the crystal's structure and ground state.", "Without spin–orbit coupling, a wide gap in r²SCAN of an oxide of Bi is typically within about 10% of the measured edge of absorption."]}, "run_times": {"this_property": ["r²SCAN DFPT Raman tensors and χ⁽²⁾ with their ground state (26 atoms, 3×3×3 k-mesh, further k-points of its own for the field's response): 8 s on one H100 GPU."]}}